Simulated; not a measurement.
{"formula": "C7H3NO4Zn", "space_group": "Pna2_1", "property": "effective masses", "method": {"name": "r²SCAN+rVV10 without spin–orbit coupling or phonons, as the bare bands' conductivity masses, averaged over each edge's carriers at 300 K", "program": "The DFT code and BoltzTraP2 26.3.1"}, "notes": ["A carrier's mass is the harmonic mean over directions.", "The distance to the next band is the least at one k-point, among the states within 0.1 eV of the edge.", "Values are capped at 50 mₑ. A heavier mass is only rough, and the interpolation's noise can make it far too light.", "Coordinates of k are in the reciprocal axes of the conventional cell.", "The remaining notes are on the crystal's structure and ground state.", "The gap in r²SCAN+rVV10 is typically 20 to 30% too narrow, by our tests."], "caution": "Some of these results are doubtful; see the notes after them.", "structure": {"cell": {"a": 8.12, "b": 6.604, "c": 12.864}, "sites": [["Zn", "4a", 0.1622, 0.0614, 0], ["C", "4a", 0.0305, 0.3077, 0.4632], ["C", "4a", 0.0748, 0.3855, 0.2783], ["C", "4a", 0.0879, 0.2416, 0.357], ["C", "4a", 0.1083, 0.3309, 0.1768], ["C", "4a", 0.1478, 0.049, 0.3311], ["C", "4a", 0.1816, 0.8904, 0.4114], ["C", "4a", 0.1809, 0.008, 0.2272], ["O", "4a", 0.0971, 0.8853, 0.4925], ["O", "4a", 0.1007, 0.7692, 0.9978], ["O", "4a", 0.1029, 0.45, 0.5074], ["O", "4a", 0.2001, 0.2694, 0.8917], ["N", "4a", 0.1567, 0.1431, 0.1514], ["H", "4a", 0.0336, 0.5377, 0.2962], ["H", "4a", 0.0922, 0.437, 0.1134], ["H", "4a", 0.2264, 0.8604, 0.2038]], "relaxed_in": "r²SCAN+rVV10", "starting_structure": "a measured one from the Crystallography Open Database"}, "values": {"electron_mass_mₑ": 6.1, "electron_masses_by_direction_mₑ": {"along a": 4.2, "along c": 5.2, "along b": 16}, "electron_density_of_states_mass_mₑ": 8.6, "effective_density_of_conduction_states_at_300_K_per_cm3": 6.3e+20, "conduction_bottom_at": "Γ", "distance_to_the_next_conduction_band_eV": 0.0, "hole_mass_mₑ": 4.7, "hole_masses_by_direction_mₑ": {"along a": 1.6, "along b": 41, "along c": "over 50"}, "hole_density_of_states_mass_mₑ": 10, "effective_density_of_valence_states_at_300_K_per_cm3": 8.3e+20, "valence_top_at": "zone-boundary point k = (0, 0.5, 0.5)", "distance_to_the_next_valence_band_eV": 0.0}, "ground_state": {"method": "r²SCAN+rVV10", "program": "dft", "energy_above_hull_meV_per_atom": 210, "magnetic_order": "none"}, "notes_on_the_results": {"notes": ["The valence band comes within 0.02 eV of its top at Γ too.", "Holes, whose edge lies at the zone-boundary point k = (0, 0.5, 0.5): 1.65 mₑ along a, 41.1 along b and 100 along c, with a harmonic mean of 4.68. Their band comes within 0.02 eV of that edge at Γ, where the gap counts as direct. Their density-of-states mass, with all bands and valleys, is 10.3 mₑ. Two bands meet at the edge, to within 5 meV.", "HSE06 puts the conduction bottom near k = (0, 0.36, 0), so the electrons' masses may differ from these.", "HSE06 puts the valence top near k = (0, 0.36, 0), so the holes' masses may differ from these."], "on_the_method": {"known_error": "We have no test on bands as narrow as its electrons' and holes', whose masses depend strongly on the functional, and whose real carriers often hop as small polarons."}}, "run_times": {"this_property": ["r²SCAN+rVV10 single point with band energies, 6 runs (64 atoms, 18 k-points): from 13 s (bands at 2 k-points) to 3.2 min (bands at 320 k-points) on 16 vCPUs (AMD EPYC), summing to 10 min.", "BoltzTraP2, band interpolation and Boltzmann transport (64 atoms, 10 bands, 378 irreducible k-points): 3 s on 4 vCPUs (AMD EPYC).", "Together these used 2.7 vCPU-hours."]}}